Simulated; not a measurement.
{"formula": "Ca8InGa2", "space_group": "Immm", "property": "electric field gradients and quadrupole couplings", "method": {"name": "r²SCAN", "program": "dft", "known_error": "In our tests on 74 crystals, none a known magnet or with a U, 83 quadrupole couplings lay typically 10% from the measured ones, but small ones can be far off, and in four salts with nearly degenerate d orbitals Fe's Mössbauer splittings were mostly 1.6 to 3 times too large."}, "notes": ["The gradients are for atoms at rest. Vzz is the tensor's principal value of largest size. A coupling is the size of eQVzz/h, for the isotope's tabulated quadrupole moment Q (Stone, IAEA, INDC(NDS)-0833, 2021). A site's number counts its element's sites in the structure's order.", "Spin–orbit coupling is left out, which can move the gradients at and beside In. In our tests it moved some heavy elements' by next to nothing, and Bi's in Bi₂Se₃ by over half.", "The gradients are those of the magnetic state, whose order, uneven filling of the orbitals or slight distortion can give a site a gradient or an asymmetry that the structure's symmetry forbids. Where it makes a site's atoms differ, the largest is given. An NQR line leaves out the hyperfine field of that order, which would split it."], "caution": "Some of these results are doubtful; see the notes after them.", "values": {"sites": {"Ca1": {"Vzz_1e21_V_per_m2": -1.5, "asymmetry": 0.47, "isotope": "43Ca", "quadrupole_coupling_size_MHz": 1.48, "highest_NQR_line_MHz": 0.31}, "Ca2": {"Vzz_1e21_V_per_m2": 3.11, "asymmetry": 0.09, "isotope": "43Ca", "quadrupole_coupling_size_MHz": 3.07, "highest_NQR_line_MHz": 0.657}, "Ca3": {"Vzz_1e21_V_per_m2": 1.06, "asymmetry": 0.08, "isotope": "43Ca", "quadrupole_coupling_size_MHz": 1.04, "highest_NQR_line_MHz": 0.224}, "In": {"Vzz_1e21_V_per_m2": -2.19, "asymmetry": 0.06, "isotope": "115In", "quadrupole_coupling_size_MHz": 40.8, "highest_NQR_line_MHz": 6.8}, "Ga": {"Vzz_1e21_V_per_m2": 3.48, "asymmetry": 1.0, "isotope": "69Ga", "quadrupole_coupling_size_MHz": 14.4, "highest_NQR_line_MHz": 8.3}}}, "structure": {"cell": {"a": 5.205, "b": 8.234, "c": 15.864}, "sites": [["Ca", "4g", 0, 0.3024, 0], ["Ca", "4i", 0, 0, 0.1503], ["Ca", "8l", 0, 0.2181, 0.3395], ["In", "2b", 0, 0.5, 0.5], ["Ga", "4j", 0.5, 0, 0.3121]], "relaxed_in": "r²SCAN", "starting_structure": "a calculated one from the Alexandria database"}, "ground_state": {"method": "r²SCAN", "program": "dft", "energy_above_hull_meV_per_atom": 71, "magnetic_order": "ferromagnetic", "kind_of_order_is_decided_in_this_method": false}, "notes_on_the_results": {"notes": ["By Löwdin's projections, Ga's p orbital along the axis of Vzz holds 0.98 electrons, and the two across it 1.05 each on average. These counts move charge from anions to cations, so they compare only between sites with like neighbours, and to about 0.03 electron. In our tests an imbalance of under 0.2 electron followed the gradient poorly.", "At Ca1, Ca2, Ca3 and In, a coarser mesh of k-points may change the gradient by up to a quarter, or by 0.04 × 10²¹ V/m² where it is small.", "Where the asymmetry is near 1, Vzz's sign and axis say little.", "The remaining notes are on the crystal's structure and ground state.", "Another structure of this formula, one from Alexandria in space group C2/m, lies 62 meV per atom below the crystal.", "The magnetic order is undecided, since the lowest states are too close to rank with confidence. DFT often gives a metal weak moments that the real one lacks, so this one's may not be real."]}, "run_times": {"this_property": ["r²SCAN single point with electric field gradients, 2 runs (11 atoms, spin-polarised): 57 s (300 k-points) and 85 s (540 k-points) on 16 vCPUs (Intel Xeon).", "r²SCAN single point (11 atoms, 300 k-points, spin-polarised): 57 s on 16 vCPUs (Intel Xeon).", "Together these used 53 vCPU-minutes."]}}